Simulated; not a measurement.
{"material": "Al₃Sc(111) on VN(110) (rock salt structure)", "family": "metal films on ceramics with which they would react", "design": {"metal": "Al3Sc(111)", "substrate": "VN(110)"}, "interface": "Al₃Sc(111) on VN(110) (rock salt structure)", "metal_structure": "L1₂", "model": "A clean film on a clean face, at 0 K. It is strained to a common cell with at least six of its atoms to a layer, and never to a smaller one or a multiple of that, even where the two lattices match, so it usually meets the face at many different sites. The work of adhesion is the work to part them, or twice the metal's surface energy if that is less. The contact angle follows from it by the Young–Dupré equation.", "method": "r²SCAN+rVV10 with PAW at 450 eV, in the DFT code. The learned potential PET-MAD searched for the face's reconstruction and the film's placing, and DFT relaxed the lowest that it found, with the ceramic's lower half held and the film's outer layers rigid. There is no dipole correction. Each material's crystal and surface energy, and an insulator's band edges, were calculated once beforehand, and aren't among this design's timed runs.", "check_against_measurements": {"summary": "This method failed its check. On 45 pairs that would react, changes in the work of adhesion were 1.3 J/m² from those of liquid drops, mostly read at second hand, where 0.45 was allowed and predicting none gives 0.94. Under half of the large changes had the right sign. The drops' works were divided by 0.78, for temperature. A real drop lies on the products of its reaction, while this film lies on the unreacted crystal. The angle was not scored, and the height and any barrier are unchecked.", "properties": {}}, "warnings": ["The film is perfectly ordered, and none of its elements is let gather at a face. Its contact angle is only formal."], "caution": "Some of these results are doubtful; see the notes after them.", "work_of_adhesion_J_per_m2": 2.96, "work_to_part_J_per_m2": 2.96, "work_to_part_before_sides_relax_J_per_m2": 3.84, "work_to_part_by_PET_MAD_J_per_m2": 2.51, "given_back_as_sides_relax_J_per_m2": {"film": 0.55, "ceramic": 0.33}, "contact_angle_degrees": 13, "metal_surface_energy_J_per_m2": 1.5, "ceramic_surface_energy_mean_of_both_faces_J_per_m2": 2.5, "first_layer_above_highest_ceramic_atom_angstrom": 1.57, "first_layer_to_nearest_ceramic_atom": {"Al–V": {"least_angstrom": 2.56, "mean_angstrom": 2.72, "film_atoms": 12, "film_atoms_near_the_least": 12, "near_means_within_angstrom": 0.35}, "Al–N": {"least_angstrom": 1.91, "mean_angstrom": 2.48, "film_atoms": 12, "film_atoms_near_the_least": 6, "near_means_within_angstrom": 0.35}, "Sc–V": {"least_angstrom": 2.77, "mean_angstrom": 2.9, "film_atoms": 4, "film_atoms_near_the_least": 4, "near_means_within_angstrom": 0.35}, "Sc–N": {"least_angstrom": 2.16, "mean_angstrom": 2.28, "film_atoms": 4, "film_atoms_near_the_least": 3, "near_means_within_angstrom": 0.35}}, "in_the_top_angstrom_of_a_cell_of_the_bare_face": "1 N and 1 V", "area_angstrom2": 118.4, "film_principal_strains": [0.024, 0.0033], "angle_as_laid_between_film_shortest_in_plane_bond_and_face_shortest_repeat_degrees": 0.0, "k_mesh": [4, 2, 1], "crystals": ["Al₃Sc is indexed in Pm-3m, with a = 4.079 Å, as DFT relaxed it. It started from the Materials Project's entry mp-2121, which PET-MAD relaxed first."], "structure_relaxed_by_PET_MAD": {"cell_angstrom": [[5.788, 0.0, 0.0], [0.0, 20.464, 0.0], [0.0, 0.0, 27.463]], "elements": ["V", "V", "V", "V", "V", "V", "V", "V", "V", "V", "N", "N", "N", "N", "N", "N", "N", "N", "N", "N", "V", "V", "V", "V", "V", "V", "V", "V", "V", "V", "N", "N", "N", "N", "N", "N", "N", "N", "N", "N", "V", "V", "V", "V", "V", "V", "V", "V", "V", "V", "N", "N", "N", "N", "N", "N", "N", "N", "N", "N", "V", "V", "V", "V", "V", "V", "V", "V", "V", "V", "N", "N", "N", "N", "N", "N", "N", "N", "N", "N", "V", "V", "V", "V", "V", "V", "V", "V", "V", "V", "N", "N", "N", "N", "N", "N", "N", "N", "N", "N", "V", "V", "V", "V", "V", "V", "V", "V", "V", "V", "N", "N", "N", "N", "N", "N", "N", "N", "N", "N", "Al", "Al", "Al", "Al", "Al", "Al", "Al", "Al", "Al", "Al", "Al", "Al", "Sc", "Sc", "Sc", "Sc", "Al", "Al", "Al", "Al", "Al", "Al", "Al", "Al", "Al", "Al", "Al", "Al", "Sc", "Sc", "Sc", "Sc", "Al", "Al", "Al", "Al", "Al", "Al", "Al", "Al", "Al", "Al", "Al", "Al", "Sc", "Sc", "Sc", "Sc", "Al", "Al", "Al", "Al", "Al", "Al", "Al", "Al", "Al", "Al", "Al", "Al", "Sc", "Sc", "Sc", "Sc"], "positions_angstrom": [[1.451, 2.047, 5.753], [1.451, 6.14, 5.753], [1.451, 10.233, 5.753], [1.451, 14.325, 5.753], [1.451, 18.418, 5.753], [4.345, 2.047, 5.753], [4.345, 6.14, 5.753], [4.345, 10.233, 5.753], [4.345, 14.325, 5.753], [4.345, 18.418, 5.753], [1.452, 0.001, 5.5], [1.452, 4.094, 5.5], [1.452, 8.187, 5.5], [1.452, 12.279, 5.5], [1.452, 16.372, 5.5], [4.346, 0.001, 5.5], [4.346, 4.094, 5.5], [4.346, 8.187, 5.5], [4.346, 12.279, 5.5], [4.346, 16.372, 5.5], [0.008, 20.46, 6.801], [0.008, 4.089, 6.801], [0.008, 8.182, 6.801], [0.008, 12.275, 6.801], [0.008, 16.368, 6.801], [2.902, 20.46, 6.801], [2.902, 4.089, 6.801], [2.902, 8.182, 6.801], [2.902, 12.275, 6.801], [2.902, 16.368, 6.801], [0.003, 2.043, 6.971], [0.003, 6.136, 6.971], [0.003, 10.228, 6.971], [0.003, 14.321, 6.971], [0.003, 18.414, 6.971], [2.897, 2.043, 6.971], [2.897, 6.136, 6.971], [2.897, 10.228, 6.971], [2.897, 14.321, 6.971], [2.897, 18.414, 6.971], [1.447, 2.046, 8.432], [1.447, 6.139, 8.432], [1.447, 10.232, 8.432], [1.447, 14.325, 8.432], [1.447, 18.417, 8.432], [4.341, 2.046, 8.432], [4.341, 6.139, 8.432], [4.341, 10.232, 8.432], [4.341, 14.325, 8.432], [4.341, 18.417, 8.432], [1.447, 0.0, 8.432], [1.447, 4.093, 8.432], [1.447, 8.185, 8.432], [1.447, 12.278, 8.432], [1.447, 16.371, 8.432], [4.341, 0.0, 8.432], [4.341, 4.093, 8.432], [4.341, 8.185, 8.432], [4.341, 12.278, 8.432], [4.341, 16.371, 8.432], [-0.018, 0.18, 9.781], [-0.088, 4.227, 9.86], [0.054, 8.38, 9.833], [-0.008, 12.52, 9.765], [0.022, 16.504, 9.812], [2.901, 0.165, 9.792], [2.966, 4.209, 9.871], [2.85, 8.396, 9.813], [2.898, 12.515, 9.768], [2.874, 16.492, 9.797], [0.007, 2.144, 9.918], [0.035, 6.242, 9.892], [-0.013, 10.368, 9.891], [-0.004, 14.46, 9.915], [0.002, 18.518, 9.876], [2.899, 2.128, 9.926], [2.857, 6.242, 9.883], [2.904, 10.365, 9.91], [2.899, 14.448, 9.925], [2.892, 18.5, 9.895], [1.392, 2.109, 11.571], [1.473, 6.094, 11.507], [1.399, 10.32, 11.417], [1.387, 14.459, 11.546], [1.378, 18.482, 11.44], [4.403, 2.095, 11.505], [4.325, 6.072, 11.196], [4.383, 10.352, 11.482], [4.4, 14.448, 11.585], [4.403, 18.5, 11.432], [1.434, 20.534, 11.254], [1.444, 4.114, 11.346], [1.453, 8.253, 11.325], [1.436, 12.42, 11.224], [1.443, 16.465, 11.303], [4.35, 20.523, 11.269], [4.344, 4.102, 11.383], [4.345, 8.293, 11.286], [4.353, 12.424, 11.247], [4.351, 16.458, 11.281], [5.812, -0.012, 12.626], [5.79, 4.026, 12.746], [5.781, 8.525, 12.604], [5.799, 12.482, 12.548], [5.768, 16.517, 12.643], [2.87, -0.018, 12.593], [2.896, 4.014, 12.738], [2.908, 8.54, 12.596], [2.886, 12.471, 12.511], [2.919, 16.523, 12.615], [5.816, 2.008, 12.952], [5.786, 6.226, 12.739], [5.834, 10.491, 12.901], [5.842, 14.443, 13.036], [5.761, 18.496, 12.861], [2.886, 2.01, 12.848], [2.918, 6.229, 12.748], [2.858, 10.49, 12.841], [2.86, 14.427, 12.932], [2.912, 18.497, 12.779], [7.245, 10.899, 14.309], [4.351, 27.146, 13.942], [7.236, 20.954, 14.925], [4.33, 16.048, 14.917], [8.602, 8.5, 15.189], [4.319, 24.831, 15.115], [8.664, 18.499, 14.734], [5.682, 13.493, 14.902], [5.87, 8.495, 15.198], [7.214, 23.766, 14.883], [5.806, 18.505, 14.795], [8.804, 13.492, 14.855], [4.341, 10.873, 14.593], [7.24, 26.583, 14.436], [4.31, 22.08, 14.466], [7.233, 15.823, 14.957], [4.352, 12.497, 17.199], [7.238, 7.334, 17.242], [4.358, 22.809, 17.265], [7.246, 17.715, 17.18], [5.79, 10.034, 17.267], [8.574, 25.226, 17.238], [5.743, 20.209, 17.148], [8.728, 15.105, 17.246], [8.711, 10.026, 17.272], [5.906, 25.216, 17.223], [8.747, 20.204, 17.138], [5.768, 15.108, 17.254], [7.25, 12.583, 17.196], [4.344, 7.212, 17.194], [7.254, 22.626, 17.353], [4.349, 17.677, 17.278], [4.353, 9.099, 19.608], [7.247, 24.446, 19.608], [4.353, 19.331, 19.608], [7.247, 14.215, 19.608], [8.694, 11.657, 19.608], [5.8, 27.004, 19.608], [8.694, 21.888, 19.608], [5.8, 16.773, 19.608], [5.8, 11.657, 19.608], [8.694, 27.004, 19.608], [5.8, 21.888, 19.608], [8.694, 16.773, 19.608], [7.247, 9.099, 19.608], [4.353, 24.446, 19.608], [7.247, 19.331, 19.608], [4.353, 14.215, 19.608], [7.247, 10.804, 21.963], [4.353, 26.152, 21.963], [7.247, 21.036, 21.963], [4.353, 15.92, 21.963], [8.694, 8.246, 21.963], [5.8, 23.594, 21.963], [8.694, 18.478, 21.963], [5.8, 13.362, 21.963], [5.8, 8.246, 21.963], [8.694, 23.594, 21.963], [5.8, 18.478, 21.963], [8.694, 13.362, 21.963], [4.353, 10.804, 21.963], [7.247, 26.152, 21.963], [4.353, 21.036, 21.963], [7.247, 15.92, 21.963]]}, "structure_relaxed_by_DFT": {"cell_angstrom": [[5.788, 0.0, 0.0], [0.0, 20.464, 0.0], [0.0, 0.0, 27.463]], "elements": ["V", "V", "V", "V", "V", "V", "V", "V", "V", "V", "N", "N", "N", "N", "N", "N", "N", "N", "N", "N", "V", "V", "V", "V", "V", "V", "V", "V", "V", "V", "N", "N", "N", "N", "N", "N", "N", "N", "N", "N", "V", "V", "V", "V", "V", "V", "V", "V", "V", "V", "N", "N", "N", "N", "N", "N", "N", "N", "N", "N", "V", "V", "V", "V", "V", "V", "V", "V", "V", "V", "N", "N", "N", "N", "N", "N", "N", "N", "N", "N", "V", "V", "V", "V", "V", "V", "V", "V", "V", "V", "N", "N", "N", "N", "N", "N", "N", "N", "N", "N", "V", "V", "V", "V", "V", "V", "V", "V", "V", "V", "N", "N", "N", "N", "N", "N", "N", "N", "N", "N", "Al", "Al", "Al", "Al", "Al", "Al", "Al", "Al", "Al", "Al", "Al", "Al", "Sc", "Sc", "Sc", "Sc", "Al", "Al", "Al", "Al", "Al", "Al", "Al", "Al", "Al", "Al", "Al", "Al", "Sc", "Sc", "Sc", "Sc", "Al", "Al", "Al", "Al", "Al", "Al", "Al", "Al", "Al", "Al", "Al", "Al", "Sc", "Sc", "Sc", "Sc", "Al", "Al", "Al", "Al", "Al", "Al", "Al", "Al", "Al", "Al", "Al", "Al", "Sc", "Sc", "Sc", "Sc"], "positions_angstrom": [[1.451, 2.047, 5.753], [1.451, 6.14, 5.753], [1.451, 10.233, 5.753], [1.451, 14.325, 5.753], [1.451, 18.418, 5.753], [4.345, 2.047, 5.753], [4.345, 6.14, 5.753], [4.345, 10.233, 5.753], [4.345, 14.325, 5.753], [4.345, 18.418, 5.753], [1.452, 0.001, 5.5], [1.452, 4.094, 5.5], [1.452, 8.187, 5.5], [1.452, 12.279, 5.5], [1.452, 16.372, 5.5], [4.346, 0.001, 5.5], [4.346, 4.094, 5.5], [4.346, 8.187, 5.5], [4.346, 12.279, 5.5], [4.346, 16.372, 5.5], [0.008, 20.46, 6.801], [0.008, 4.089, 6.801], [0.008, 8.182, 6.801], [0.008, 12.275, 6.801], [0.008, 16.368, 6.801], [2.902, 20.46, 6.801], [2.902, 4.089, 6.801], [2.902, 8.182, 6.801], [2.902, 12.275, 6.801], [2.902, 16.368, 6.801], [0.003, 2.043, 6.971], [0.003, 6.136, 6.971], [0.003, 10.228, 6.971], [0.003, 14.321, 6.971], [0.003, 18.414, 6.971], [2.897, 2.043, 6.971], [2.897, 6.136, 6.971], [2.897, 10.228, 6.971], [2.897, 14.321, 6.971], [2.897, 18.414, 6.971], [1.447, 2.046, 8.432], [1.447, 6.139, 8.432], [1.447, 10.232, 8.432], [1.447, 14.325, 8.432], [1.447, 18.417, 8.432], [4.341, 2.046, 8.432], [4.341, 6.139, 8.432], [4.341, 10.232, 8.432], [4.341, 14.325, 8.432], [4.341, 18.417, 8.432], [1.447, 0.0, 8.432], [1.447, 4.093, 8.432], [1.447, 8.185, 8.432], [1.447, 12.278, 8.432], [1.447, 16.371, 8.432], [4.341, 0.0, 8.432], [4.341, 4.093, 8.432], [4.341, 8.185, 8.432], [4.341, 12.278, 8.432], [4.341, 16.371, 8.432], [-0.006, 0.03, 9.786], [0.006, 4.158, 9.789], [0.017, 8.11, 9.831], [-0.001, 12.451, 9.806], [0.004, 16.248, 9.822], [2.905, -0.096, 9.831], [2.888, 4.149, 9.844], [2.877, 8.339, 9.827], [2.9, 12.447, 9.781], [2.894, 16.186, 9.804], [0.002, 2.065, 9.905], [0.008, 6.138, 9.917], [-0.007, 10.255, 9.85], [-0.008, 14.348, 9.942], [0.001, 18.394, 9.866], [2.891, 2.038, 9.877], [2.873, 6.196, 9.861], [2.904, 10.323, 9.895], [2.898, 14.318, 9.949], [2.886, 18.331, 9.857], [1.433, 2.101, 11.514], [1.582, 6.03, 11.451], [1.386, 10.245, 11.367], [1.34, 14.34, 11.648], [1.479, 18.397, 11.381], [4.34, 2.137, 11.472], [4.215, 6.038, 11.353], [4.417, 10.272, 11.428], [4.465, 14.332, 11.683], [4.293, 18.406, 11.355], [1.45, 20.483, 11.266], [1.453, 4.07, 11.306], [1.463, 8.156, 11.32], [1.434, 12.319, 11.266], [1.447, 16.343, 11.314], [4.333, 20.469, 11.279], [4.344, 4.091, 11.288], [4.34, 8.198, 11.297], [4.36, 12.333, 11.279], [4.341, 16.323, 11.309], [5.799, -0.137, 12.558], [5.779, 3.948, 12.647], [5.787, 8.43, 12.558], [5.796, 12.317, 12.571], [5.776, 16.474, 12.62], [2.872, -0.189, 12.575], [2.91, 3.978, 12.653], [2.916, 8.459, 12.577], [2.894, 12.229, 12.506], [2.907, 16.518, 12.597], [5.776, 1.919, 12.845], [5.792, 6.129, 12.766], [5.844, 10.372, 12.919], [5.878, 14.347, 13.182], [5.767, 18.409, 12.762], [2.898, 1.924, 12.835], [2.943, 6.136, 12.89], [2.88, 10.35, 12.826], [2.847, 14.294, 12.984], [2.905, 18.4, 12.834], [7.237, 10.797, 14.432], [4.4, 27.074, 14.034], [7.218, 20.797, 14.922], [4.315, 15.99, 14.893], [8.587, 8.407, 15.179], [4.374, 24.637, 15.103], [8.681, 18.398, 14.794], [5.691, 13.359, 14.906], [5.91, 8.404, 15.178], [7.268, 23.554, 14.694], [5.768, 18.382, 14.731], [8.761, 13.358, 14.799], [4.349, 10.727, 14.632], [7.231, 26.442, 14.435], [4.319, 21.949, 14.401], [7.213, 15.676, 14.845], [4.326, 12.422, 17.2], [7.239, 7.266, 17.245], [4.325, 22.707, 17.239], [7.222, 17.606, 17.141], [5.767, 9.951, 17.249], [8.576, 25.144, 17.214], [5.726, 20.119, 17.134], [8.69, 15.037, 17.209], [8.693, 9.95, 17.253], [5.894, 25.151, 17.238], [8.722, 20.124, 17.136], [5.761, 15.04, 17.212], [7.23, 12.502, 17.154], [4.345, 7.125, 17.128], [7.217, 22.562, 17.254], [4.331, 17.602, 17.236], [4.332, 9.024, 19.574], [7.226, 24.372, 19.574], [4.332, 19.256, 19.574], [7.226, 14.14, 19.574], [8.673, 11.582, 19.574], [5.779, 26.93, 19.574], [8.673, 21.814, 19.574], [5.779, 16.698, 19.574], [5.779, 11.582, 19.574], [8.673, 26.93, 19.574], [5.779, 21.814, 19.574], [8.673, 16.698, 19.574], [7.226, 9.024, 19.574], [4.332, 24.372, 19.574], [7.226, 19.256, 19.574], [4.332, 14.14, 19.574], [7.226, 10.729, 21.929], [4.332, 26.077, 21.929], [7.226, 20.961, 21.929], [4.332, 15.845, 21.929], [8.673, 8.171, 21.929], [5.779, 23.519, 21.929], [8.673, 18.403, 21.929], [5.779, 13.287, 21.929], [5.779, 8.171, 21.929], [8.673, 23.519, 21.929], [5.779, 18.403, 21.929], [8.673, 13.287, 21.929], [4.332, 10.729, 21.929], [7.226, 26.077, 21.929], [4.332, 20.961, 21.929], [7.226, 15.845, 21.929]]}, "notes_on_the_results": {"warnings": ["The first layer's atoms have moved sideways against one another by 0.6 Å in rms, so that layer has turned or rearranged under the rest of the film, and the results are for that structure. In PET-MAD this placing takes 2.51 J/m² to part, against a median of 2.46 for all 16.", "The ceramic's top, from which the height is taken, is at its highest N, and 0.33 Å above the bare face's. Of the atoms in its outer 1 Å, 3 of 10 N have risen by 0.12 to 0.35 Å and 1 of 10 V has risen by 0.12 Å. The rest have kept their heights within 0.1 Å.", "By PET-MAD's energies of known phases, these two would react, by 0.18 eV an atom. This is their contact before any new phase has grown."]}, "run_times": ["search of a film's placings with PET-MAD (184 atoms): 169 s on 16 vCPUs (AMD EPYC).", "r²SCAN+rVV10 relaxation of a slab, 5 runs (64 to 184 atoms): 47 to 2,112 s each on 16 vCPUs (Intel Xeon)."]}